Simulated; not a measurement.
{"formula": "CsSnSe3", "space_group": "P-1", "property": "band gap's change with temperature", "method": {"name": "the non-adiabatic theory of Allen, Heine and Cardona, with r²SCAN's electrons and harmonic phonons from displaced atoms in a supercell", "program": "VASP 6.6.1, with our DFT code for the Born charges and the electronic permittivity; UPET 0.3.1 for the learned potentials; phonopy 4.13.0 to test the phonons; and our own scripts for the force constants, the longest polar waves and Fröhlich's estimate", "known_error": "In our tests on tetrahedral group IV, III–V and II–VI semiconductors, 12 slopes near 300 K were typically 12% off measurement, mostly too gentle, and 15 zero-point shifts 40% off (most against the values in Miglio et al., arXiv:2011.12765), mostly too large in size, but other crystals may err far more: in LiH the method missed nearly all of the gap's measured fall from 0 to 300 K."}, "notes": ["The phonons were calculated in one supercell, of 80 atoms and with one wave vector for its electrons, and interpolated to a mesh of 12×12×10, with a correction for longer polar waves.", "A broadening of the levels by 20 meV leaves the polar phonons' part of the slope unsure by about 20%, and usually too steep.", "Each shift, and each change of the cell, is from the static crystal, whose atoms are at rest. A band edge's shift is positive upward in energy. The edges' wave vectors are the ground state's, and a real or warm crystal may order its valleys otherwise. Excitons, spin–orbit coupling and the phonons' anharmonicity are left out.", "The vibrations are calculated without rVV10, in the cell that was relaxed with it.", "The real gap of some compounds of divalent Sn widens with warming. If this is such a crystal, even the slope's sign may be wrong. After our tests, and with our DFT code, this method gave PbTe +0.03 meV/K in all and −0.08 at a fixed lattice, against a measured +0.3 to +0.5 (quoted in arXiv:1809.02643).", "Fröhlich's binding, αħω, is what the field of the polar phonons alone would give a carrier at its band edge, and is only for comparison. Its mass is the square of the mean of √m over directions and over the edge's bands, a polar phonon's energy from the edge.", "A band edge's k is in the reciprocal vectors of the cell that is given.", "The remaining notes are on the crystal's structure and ground state.", "The gap in r²SCAN+rVV10 is typically 20 to 30% too narrow, by our tests."], "caution": "Some of these results are doubtful; see the notes after them.", "values": {"slope_at_300_K_meV_per_K": null, "zero_point_shift_meV": null, "shift_at_300_K_meV": null}, "structure": {"cell": {"a": 7.13, "b": 7.112, "c": 8.08, "alpha": 93.55, "beta": 115.83, "gamma": 109.27}, "sites": [["Cs", "2i", 0.231, 0.1892, 0.3693], ["Sn", "2i", 0.2236, 0.5143, 0.9271], ["Se", "2i", 0.1851, 0.6228, 0.6148], ["Se", "2i", 0.228, 0.6986, 0.2115], ["Se", "2i", 0.3358, 0.2091, 0.9476]], "relaxed_in": "r²SCAN+rVV10", "starting_structure": "a calculated one from the Materials Project"}, "ground_state": {"method": "r²SCAN+rVV10", "program": "our DFT code", "energy_above_hull_meV_per_atom": 0, "band_gap_eV": 1.33, "band_gap_with_spin_orbit_eV": 1.33, "magnetic_order": "none"}, "notes_on_the_results": {"notes": ["No value is given.", "In r²SCAN a phonon branch is imaginary or nearly so between the wave vectors that were calculated.", "Either the crystal is close to a distortion or the interpolation fails, and harmonic averages can't be trusted.", "The run's numbers follow all the same, and may be far off.", "At a fixed lattice, zero-point motion moves the valence edge (at the zone-boundary point k = (0.5, −0.5, 0)) by +62 meV and the conduction edge (at the zone-boundary point k = (0, 0.5, 0)) by −55, and so the gap by −117.", "At 300 K these are +166, −148 and −315 meV.", "For comparison, the long-range field of polar phonons alone would bind a hole by 48 meV (α = 2.8, with ⟨√m⟩² = 1.7 electron masses), and an electron by 30 meV (α = 1.8, with ⟨√m⟩² = 0.68 electron masses).", "That is Fröhlich's αħω, with ε∞ = 5.8, ε₀ = 10.1 and a mean polar phonon of 17 meV.", "The phonons' mean energy is 14 meV.", "The atoms' root mean square displacements along one axis at 0 and 300 K are, in pm: Se 5.1 and 16.0; Sn 4.2 and 14.1; Cs 5.3 and 18.8.", "The thermal expansion is left out, since in the learned potential PET-OMAD, which relaxes the structure in place of DFT, some modes change so steeply with strain that the approximation fails by 300 K, as it does near a soft mode or in a very anharmonic crystal.", "Taken at face value it gives a mean linear coefficient of 39.6 × 10⁻⁶/K.", "Without the expansion there are no totals.", "At a fixed lattice, the gap changes by −0.858 meV/K near 300 K.", "None of these shifts is settled.", "Halving that mesh moves the shifts at 0 and 300 K by 18 and 5 meV, and the slope by 0.09 meV/K.", "Some phonons come out imaginary or next to zero from the interpolation, and the imaginary ones are left out.", "Cs moves so far that anharmonicity, which is left out, probably matters at 300 K.", "A second run, in a wider supercell, could outlast the 20 hours that a run is given here.", "In VASP's runs for the vibrations, the gap between the wave vectors of the ground state's edges is 1.35 eV before any shift."]}, "run_times": {"this_property": ["Our DFT code, r²SCAN single point (10 atoms, 48 k-points): 22 s on 4 vCPUs (Intel Xeon).", "Our DFT code, r²SCAN DFPT permittivity and Born charges with their ground state (10 atoms, 48 k-points, further k-points of its own for the field's response): 87 s on 16 vCPUs (AMD EPYC).", "The learned potential PET-OMAD, relaxation, and quasi-harmonic phonons in supercells (10-atom unit cell): 3.0 min on 4 vCPUs (AMD EPYC).", "Our DFT code, r²SCAN+rVV10 single point with band energies, 3 runs (10 atoms, 36 k-points, bands at 15 k-points): 11 to 32 s each on 4 vCPUs, summing to 54 s."]}}